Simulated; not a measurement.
{"formula": "Sr3Co2Ga3", "space_group": "C2/m", "property": "plasma frequency and Fermi velocity", "method": {"name": "r²SCAN", "program": "The DFT code and BoltzTraP2 26.3.1", "known_error": "In our tests on 28 metals, its plasma frequencies missed the measured ones by 13% in the median and were mostly too high, most of all in the magnets Fe and FeSn, at 1.7 and 2.6 times the measured."}, "notes": ["BoltzTraP2 interpolated the bands from 3015 irreducible k-points. The sums over the Fermi surface are at 300 K, without spin–orbit coupling. The plasma frequency is Drude's, unscreened. All electrons are taken to have one mean free path λ, which isn't calculated. Correlations that make electrons heavier are left out.", "These are the figures of the magnetic order that is given, and can change much with that order.", "The remaining notes are on the crystal's structure and ground state.", "r²SCAN puts the magnetic metals Cr, Fe and Co too low in energy beside many of their compounds, so one that has been made can seem unstable, most of all where that element is among its competing phases.", "r²SCAN can give a metal moments that are too large, or that the real one lacks, and can choose the wrong order."], "structure": {"cell": {"a": 17.95, "b": 3.968, "c": 5.606, "beta": 99.12}, "sites": [["Sr", "2a", 0, 0, 0], ["Sr", "4i", 0.1536, 0, 0.5599], ["Co", "4i", 0.2258, 0, 0.061], ["Ga", "2d", 0, 0.5, 0.5], ["Ga", "4i", 0.351, 0, 0.9325]], "relaxed_in": "r²SCAN", "starting_structure": "a calculated one from the Alexandria database"}, "values": {"plasma_frequency_eV": 2.9, "rms_fermi_velocity_1e5_m_per_s": 3.58, "resistivity_times_mean_free_path_1e-16_ohm_m2": 23.6, "lowest_plasma_frequency_eV": 1.97, "highest_plasma_frequency_eV": 3.98, "resistivity_times_mean_free_path_along_best_axis_1e-16_ohm_m2": 14.6, "resistivity_times_mean_free_path_along_worst_axis_1e-16_ohm_m2": 37.5}, "ground_state": {"method": "r²SCAN", "program": "dft", "energy_above_hull_meV_per_atom": 162, "magnetic_order": "antiferromagnetic"}, "notes_on_the_results": {"notes": ["The plasma frequency is 3.98 eV along b, 2.34 at 32° from [101] and 1.97 at 24° from [10−1], with a root mean square of 2.90. On their own k-mesh, these sums have 0.62 states per eV and atom at the Fermi level.", "The resistivity times λ is 14.6 × 10⁻¹⁶ Ω m² along b, 31.7 at 17° from the normal to the ab plane and 37.5 at 17° from a, with a harmonic mean of 23.6."]}, "run_times": {"this_property": ["r²SCAN single point with band energies, 14 runs (16 atoms, 256 k-points, spin-polarised): from 61 s (bands at 398 k-points) to 4.0 min (bands at 603 k-points) on 16 vCPUs, summing to 30 min.", "BoltzTraP2, band interpolation and Boltzmann transport, 5 runs (16 atoms, 20 bands): from 4 s (60 irreducible k-points) to 53 s (3,015 irreducible k-points) on 4 vCPUs, summing to 83 s.", "Together these used 8.1 vCPU-hours."]}}